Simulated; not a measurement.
{"formula": "BiMgF5", "space_group": "P2_1/c", "property": "effective masses", "method": {"name": "r²SCAN without spin–orbit coupling or phonons, as the bare bands' conductivity masses, averaged over each edge's carriers at 300 K", "program": "The DFT code and BoltzTraP2 26.3.1"}, "notes": ["A carrier's mass is the harmonic mean over directions.", "The distance to the next band is the least at one k-point, among the states within 0.1 eV of the edge.", "Spin–orbit coupling on its heavy atoms can change the masses markedly.", "Coordinates of k are in the reciprocal axes of the conventional cell.", "The remaining notes are on the crystal's structure and ground state.", "Without spin–orbit coupling, the gap in r²SCAN of a compound of Pb, Bi or Po can be far wider than the real one, as it is in PbTe and Bi₂Te₃.", "With spin–orbit coupling a gap in r²SCAN is usually too narrow, so it needn't be nearer the real one than the gap without."], "caution": "Some of these results are doubtful; see the notes after them.", "structure": {"cell": {"a": 4.926, "b": 9.807, "c": 8.153, "beta": 95.11}, "sites": [["Bi", "4e", 0.0495, 0.2406, 0.3997], ["Mg", "4e", 0.4518, 0.508, 0.3065], ["F", "4e", 0.1298, 0.6292, 0.3277], ["F", "4e", 0.2299, 0.1483, 0.6998], ["F", "4e", 0.234, 0.6071, 0.7003], ["F", "4e", 0.3455, 0.1028, 0.0027], ["F", "4e", 0.443, 0.1257, 0.3679]], "relaxed_in": "r²SCAN", "starting_structure": "a calculated one from the Alexandria database"}, "values": {"electron_mass_mₑ": 0.93, "electron_masses_by_direction_mₑ": {"along b": 0.75, "at 13° from c": 0.95, "at 13° from the normal to the bc plane": 1.2}, "electron_density_of_states_mass_mₑ": 0.93, "effective_density_of_conduction_states_at_300_K_per_cm3": 2.2e+19, "conduction_bottom_at": "Γ", "distance_to_the_next_conduction_band_eV": 0.82, "hole_mass_mₑ": 6.7, "hole_masses_by_direction_mₑ": {"along c": 3.0, "normal to the bc plane": 17, "along b": 17}, "hole_density_of_states_mass_mₑ": 11, "effective_density_of_valence_states_at_300_K_per_cm3": 8.6e+20, "valence_top_at": "near k = (0.34, 0, −0.03)", "distance_to_the_next_valence_band_eV": 0.0}, "ground_state": {"method": "r²SCAN", "program": "dft", "energy_above_hull_meV_per_atom": 69, "magnetic_order": "none"}, "notes_on_the_results": {"notes": ["The remaining notes are on the crystal's structure and ground state.", "Another structure of this formula, one from the Materials Project in space group C2/c, lies 8 meV per atom below the crystal."], "on_the_method": {"known_error": "We have no test on bands as narrow as its holes', whose masses depend strongly on the functional, and whose real carriers often hop as small polarons."}}, "run_times": {"this_property": ["r²SCAN single point with band energies, 5 runs (28 atoms, 36 k-points): from 20 s (bands at 292 k-points) to 87 s (bands at 320 k-points) on 16 vCPUs, summing to 3.5 min.", "r²SCAN single point with band energies (28 atoms, 36 k-points, bands at 1 k-point): 18 s on 4 vCPUs (Intel Xeon).", "BoltzTraP2, band interpolation and Boltzmann transport (28 atoms, 6 bands, 563 irreducible k-points): 4 s on 4 vCPUs (AMD EPYC).", "Together these used 58 vCPU-minutes."]}}